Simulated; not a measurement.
{"formula": "RhPd3Pt4", "space_group": "I4/mmm", "property": "Bader charges", "method": {"name": "r²SCAN, with Bader's analysis of the density", "program": "our DFT code", "known_error": "In our tests on over 100 crystals, our DFT code's and VASP's mean charges of an element differed by 0.01 e in the median, and by about 0.3 e at most, in perchlorates, where our DFT code's match a calculation with all the electrons."}, "notes": ["A Bader charge is not an oxidation state: in a salt it's usually smaller, and in an alloy it also counts how the atoms share the space.", "Our own script averages the atoms' charges, and gives any maximum of the density on a bond between two like atoms of a non-metal or metalloid to those atoms.", "Electrons between the atoms, as in an electride, count as an atom's unless the density has a maximum there.", "The values leave out spin–orbit coupling.", "The remaining notes are on the crystal's structure and ground state.", "The magnetic orders were compared without spin–orbit coupling, which is strong on Rh, and can change which is lowest.", "r²SCAN can give a metal moments that are too large, or that the real one lacks, and can choose the wrong order."], "structure": {"cell": {"a": 3.901, "c": 15.739}, "sites": [["Rh", "2a", 0, 0, 0], ["Pd", "2b", 0, 0, 0.5], ["Pd", "4e", 0, 0, 0.2498], ["Pt", "8g", 0, 0.5, 0.123]], "relaxed_in": "r²SCAN", "starting_structure": "a calculated one from the Alexandria database"}, "values": {"mean_charges_e": {"Rh": 0.26, "Pd": 0.12, "Pt": -0.16}, "mean_basin_volumes_Å3": {"Rh": 13.6, "Pd": 13.9, "Pt": 16.1}}, "ground_state": {"method": "r²SCAN", "program": "our DFT code", "energy_above_hull_meV_per_atom": 15, "magnetic_order": "ferromagnetic"}, "notes_on_the_results": {"notes": ["The remaining notes are on the crystal's structure and ground state.", "Spin–orbit coupling takes the ground state's largest spin moment from 0.76 to 0.39 μB."]}, "run_times": {"this_property": ["Our DFT code, r²SCAN single point with Bader charges (8 atoms, 784 k-points, spin-polarised): 90 s on 4 vCPUs (AMD EPYC)."]}}